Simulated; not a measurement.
{"formula": "IrBi2", "space_group": "Pnnm", "property": "orbital make-up of the electronic states", "method": {"name": "r²SCAN+rVV10, with Löwdin's projections of the states", "program": "our DFT code", "known_error": "In our tests on 61 crystals, our DFT code and VASP agreed within 0.05 eV on a centre and 1 point on a share nine times in ten, but another choice of orbitals often changes a share by 10 to 60% of itself, and typically moves a centre by 0.1 eV, or by 0.3 for an early metal's d and 0.7 for a metal's p."}, "notes": ["Our DFT code projects the states on free atoms' orbitals, made orthogonal by Löwdin's method, and our own script averages over energy, so counts and shares are approximate.", "A shell's centre is the mean energy of the middle 80% of its filled states, over all its element's atoms, and its marks are the means around their 10% and 90% points. Its count includes its share of the bonds, so a formally empty shell has one too.", "Energies are from the Fermi level, and states are counted down to −12 eV, or −17 for Bi 6s and Bi 6p. A shell may have gaps between its marks, so its centre is a mean and needn't be a level. Weight in a distant band can pull a mark far out, and the centre too.", "Densities of states are of both spins, and are converged to about 5%, except beside narrow peaks and in dips. Those at the Fermi level are averaged over about 0.1 eV, so beside a steep edge they take in its tail.", "The rest of the states lies in shells that aren't named, such as most elements' outer s, or in no orbital, as between the atoms. Most metals' empty p shells aren't projected on, so their neighbours' counts and shares take in part of that weight.", "These states are calculated without spin–orbit coupling, which would split Bi 6p and Ir 5d."], "caution": "The crystal's structure or ground state is in some doubt; see the notes after the results.", "structure": {"cell": {"a": 5.769, "b": 6.82, "c": 3.815}, "sites": [["Ir", "2a", 0, 0, 0], ["Bi", "4g", 0.205, 0.3591, 0]], "relaxed_in": "r²SCAN+rVV10", "starting_structure": "a calculated one from the Open Quantum Materials Database"}, "values": {"filled_shells": {"Ir 5d": {"electrons_per_atom": 8.2, "centre_eV": -2.48, "lower_mark_eV": -4.4, "upper_mark_eV": -1.0}, "Bi 6s": {"electrons_per_atom": 1.8, "centre_eV": -11.01, "lower_mark_eV": -12.4, "upper_mark_eV": -7.0}, "Bi 6p": {"electrons_per_atom": 3.1, "centre_eV": -3.05, "lower_mark_eV": -6.2, "upper_mark_eV": -0.6}}, "states_at_the_fermi_level_per_eV_per_atom": 0.36, "mean_states_per_eV_per_atom_in_ranges_from_the_fermi_level": {"−1.5 to 0 eV": 0.74, "−0.3 to 0 eV": 0.47, "0 to 0.3 eV": 0.29, "0 to 1.5 eV": 0.29}, "shares_at_the_fermi_level_percent": {"Bi 6p": 61, "Ir 5d": 30, "Bi 6s": 4, "the rest": 5}, "states_at_the_fermi_level_per_eV_per_atom_of_its_element": {"Ir 5d": 0.32, "Bi 6s": 0.019, "Bi 6p": 0.33}}, "ground_state": {"method": "r²SCAN+rVV10", "program": "our DFT code", "energy_above_hull_meV_per_atom": 26, "magnetic_order": "none"}, "notes_on_the_results": {"notes": ["Within 1.5 eV of the Fermi level the density of states, per eV and atom and averaged over about 0.1 eV, is highest (1.11) at −1.10 eV. Within 1.5 eV of the Fermi level it is lowest (0.24) at +0.60 eV.", "The remaining notes are on the crystal's structure and ground state.", "The crystal lies 26 meV per atom above another structure of this formula, one from the Materials Project in space group P2_1/c."]}, "run_times": {"this_property": ["Our DFT code, r²SCAN+rVV10 single point with density of states (6 atoms, 270 k-points, 2,040-point k-mesh for the density of states): 26 s on 16 vCPUs (Intel Xeon)."]}}